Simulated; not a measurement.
{"formula": "ZrSnS3", "space_group": "Pnma", "property": "the optical frequencies, with the atoms that move in each", "method": {"name": "lattice dynamics at Γ, starting from the crystal as relaxed in B3LYP", "program": "our DFT code", "run_in": "B3LYP", "as_run": ["Our DFT code calculated the vibrations at Γ by perturbation theory in B3LYP, for the relaxed crystal. The force constants come from a coarser k-mesh than usual, and are corrected by the change that r²SCAN shows between the two."], "in_general": "The harmonic frequencies at the zone centre of the primitive cell are calculated in the ground state's own method and magnetic order, for a metal or an insulator. They leave out the longitudinal shift, anharmonicity and the rest of the zone, so they can't show that a crystal is stable. Against 15 or more crystals' measurements, r²SCAN's and HSE06's highest frequency was typically 2 or 3% off, more if soft. Our DFT code gives the force constants, or VASP the forces on displaced atoms, from which our own scripts take them. The scripts impose the crystal's symmetry and the acoustic sum rule, and find the modes."}, "notes": ["Our DFT code calculated the vibrations at Γ by perturbation theory in B3LYP, for the relaxed crystal. The force constants come from a coarser k-mesh than usual, and are corrected by the change that r²SCAN shows between the two."], "caution": "Some of these results are doubtful; see the notes after them.", "values": {"lowest_optical_vibration_at_Γ_in_cm⁻¹": 16, "highest_vibration_at_Γ_without_the_longitudinal_shift_in_cm⁻¹": 324}, "structure": {"cell": {"a": 10.031, "b": 3.802, "c": 15.041}, "sites": [["Zr", "4c", 0.1477, 0.25, 0.05], ["Sn", "4c", 0.0826, 0.25, 0.6645], ["S", "4c", 0.016, 0.25, 0.9011], ["S", "4c", 0.1928, 0.25, 0.5017], ["S", "4c", 0.2499, 0.25, 0.2069]], "relaxed_in": "B3LYP", "starting_structure": "a measured one from the Crystallography Open Database"}, "notes_on_the_results": {"notes": ["Optical vibrations at Γ in cm⁻¹, each with the element that has the largest share of its kinetic energy: 16 (39% Sn), 19 (38% Sn), 19 (74% Sn), 20 (65% Sn), 24 (73% Sn), 37 (46% Sn), 42 (44% Zr), 45 (66% Sn), 46 (65% Sn), 59 (67% Zr), 62 (67% Zr), 66 (49% Zr), 66 (50% Zr), 70 (72% Sn), 71 (78% Zr), 71 (77% Zr), 77 (74% Sn), 121 (45% Sn), 123 (47% Sn), 143 (74% S), 144 (73% S), 151 (46% Zr), 151 (51% Zr), 172 (92% S), 172 (91% S), 207 (84% S), 213 (84% S), 217 (88% S), 219 (89% S), 220 (89% S), 220 (89% S), 221 (89% S), 221 (90% S), 225 (100% S), 225 (100% S), 236 (100% S), 236 (100% S), 240 (69% S), 246 (80% S), 247 (80% S), 252 (86% S), 263 (85% S), 263 (86% S), 263 (98% S), 268 (84% S), 282 (79% S), 286 (77% S), 292 (79% S), 292 (83% S), 299 (82% S), 302 (88% S), 305 (61% S), 316 (84% S), 317 (97% S), 318 (95% S), 323 (73% S), 324 (62% S). In a polar crystal these are the transverse frequencies.", "The lowest frequency is too near zero to tell whether the crystal would distort, since for such a vibration a real one under 20 cm⁻¹ can't be told from an imaginary one.", "Each element's frequency in cm⁻¹, if one of its atoms moved in every primitive cell, all in step, with the other atoms held, as a root mean square over sites and directions: Zr 161, Sn 112 and S 235. That leaves out the forces between an atom and its own copies, the nearest 3.8 Å away, so an atom that moved alone could be far faster. The root mean square of all the frequencies at Γ, with the three acoustic ones as zero, is 202 cm⁻¹."], "on_the_method": {"caveats": ["The lowest frequency is too near zero to tell whether the crystal would distort, since for such a vibration a real one under 20 cm⁻¹ can't be told from an imaginary one.", "Its layers, chains or molecules are all but unbound in this functional, so its volume probably depends on where the relaxation stopped."]}}, "run_times": {"this_calculation": ["Our DFT code, B3LYP DFPT Γ-point phonons with their ground state (20 atoms, 10 k-points): 18 min on 32 vCPUs (AMD EPYC).", "Our DFT code, r²SCAN DFPT Γ-point phonons with their ground state, 2 runs (20 atoms): 33 s (10 k-points) and 56 s (36 k-points) on 16 vCPUs.", "Together these used 9.7 vCPU-hours."]}}